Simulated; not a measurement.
{"formula": "Sr2NbWO6", "space_group": "Fm-3m", "property": "altermagnetism and spin splitting", "method": {"name": "r²SCAN+U (U = 3 eV on W)", "program": "dft", "known_error": "Its classing of a given order agreed with a second analysis for all 137 antiferromagnets in our tests, so it is as sure as the calculated order and structure."}, "notes": ["The values leave out spin–orbit coupling.", "The remaining notes are on the crystal's structure and ground state.", "The gap in r²SCAN+U may be too narrow, but a U on Mo or W can also open a gap in a crystal that is really a metal.", "The magnetic orders were compared without spin–orbit coupling, which is strong on W, and can change which is lowest.", "r²SCAN+U can choose the wrong magnetic order, or give one to a crystal that really has none."], "caution": "The crystal's structure or ground state is in some doubt; see the notes after the results.", "values": {"is_altermagnet": false, "largest_spin_moment_within_a_sphere_μB": 1.24}, "structure": {"cell": {"a": 8.089}, "sites": [["Sr", "8c", 0.25, 0.25, 0.25], ["Nb", "4a", 0, 0, 0], ["W", "4b", 0.5, 0.5, 0.5], ["O", "24e", 0.2448, 0, 0]], "relaxed_in": "r²SCAN+U (U = 3 eV on W)", "starting_structure": "a calculated one from the Materials Project"}, "ground_state": {"method": "r²SCAN+U", "program": "dft", "energy_above_hull_meV_per_atom": 69, "magnetic_order": "antiferromagnetic"}, "notes_on_the_results": {"notes": ["In the calculated order, spins are opposed in 2/3 of the W–W pairs at 5.72 Å and in none at 8.09 Å. The real crystal's pattern can be another.", "It isn't an altermagnet, since a translation takes one spin's atoms to the other's, which makes the two spins' bands the same at every k-point. None of the orders that were searched is one.", "The remaining notes are on the crystal's structure and ground state.", "The lowest calculated mixture of competing phases rests on the fitted energy of W, with which that metal's compounds are usually off by 0.1 eV for each of its atoms, and seldom by over 0.3. Alloys and other metal-rich compounds of W are left out in r²SCAN+U, and one of them might lower the mixture."]}}